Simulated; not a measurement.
{"formula": "LiPuNb2N4", "space_group": "P2/m", "property": "magnetic ground state among collinear orders", "method": {"name": "r²SCAN", "program": "dft", "known_error": "On compounds of Ce, Yb and the actinides in our tests, it told rightly whether a magnet has a net moment or is an antiferromagnet in 29 of 41, and gave moments to 30 of 43 that have no magnetic order."}, "notes": ["The moments are spins alone, and a site's is that within a sphere whose radius is about 0.4 of its atom's shortest bond.", "A label such as N1 counts that element's sites, in the structure's order.", "The values with spin–orbit coupling rest on a further run, with no atom moved and the spins started along c. All the others leave it out. A small change in an actinide's spin doesn't show that the coupling matters little.", "A partly filled 5f shell has several states in r²SCAN, and a calculation can end in one that is up to 0.1 eV per atom above the lowest, with another gap and another ranking of the magnetic orders. In our tests, r²SCAN's volumes for metals with moments on plutonium ran from 6% too small to 10% too large.", "The moments on plutonium are the spins alone, without the orbital moment, which opposes the spin and is usually as large or larger. The real moments on plutonium, and their order, may be quite different, and in many such metals they vanish.", "The fillings of the 5f orbitals in these states weren't compared, so some of the difference between them may not be a coupling of the spins.", "DFT can miss strong correlation in the 5f bands of plutonium, so the real states at the Fermi level may be quite different.", "r²SCAN can give a metal moments that are too large, or that the real one lacks, and can choose the wrong order."], "caution": "Some of these results are doubtful; see the notes after them.", "values": {"magnetic_order": "antiferromagnetic", "kind_of_order_is_decided_in_this_method": true, "net_moment_μB_per_formula_unit": 0.0, "site_moments_μB": {"Pu": [3.93, -3.93], "N1": [0.07, -0.07], "N2": [0.05, -0.05]}, "with_spin_orbit": {"sizes_of_spin_moments_μB": {"Pu": 3.67}}, "without_it_on_the_same_k_points": {"sizes_of_spin_moments_μB": {"Pu": 3.92}}, "list_of_orders": [{"order": "the ground state's order (spins opposed in none of the Pu–Pu pairs at 3.17 Å, none at 5.38 Å and all at 5.69 Å)", "energy_meV_per_magnetic_atom": -36}, {"order": "spins opposed in none of the Pu–Pu pairs at 3.17 Å, all at 5.38 Å and all at 5.69 Å", "energy_meV_per_magnetic_atom": -34}, {"order": "spins opposed in none of the Pu–Pu pairs at 3.17 Å, half at 5.38 Å and all at 5.69 Å", "energy_meV_per_magnetic_atom": -32}, {"order": "parallel spins", "energy_meV_per_magnetic_atom": 0}, {"order": "spins opposed in all of the Pu–Pu pairs at 3.17 Å, none at 5.38 Å and none at 5.69 Å", "energy_meV_per_magnetic_atom": 5.1}]}, "structure": {"cell": {"a": 5.386, "b": 3.174, "c": 5.659, "beta": 107.8}, "sites": [["Li", "1a", 0, 0, 0], ["Pu", "1e", 0.5, 0.5, 0], ["Nb", "1f", 0, 0.5, 0.5], ["Nb", "1g", 0.5, 0, 0.5], ["N", "2m", 0.2298, 0, 0.7279], ["N", "2n", 0.2633, 0.5, 0.2815]], "relaxed_in": "r²SCAN", "starting_structure": "a calculated one from the Alexandria database"}, "ground_state": {"method": "r²SCAN", "program": "dft", "energy_above_hull_meV_per_atom": 34}, "notes_on_the_results": {"notes": ["By their coarse meshes of k-points, the list's energies can be several meV off.", "Spins are parallel out to 5.39 Å, and opposed in all of the Pu–Pu pairs at 5.66 Å and in none at 6.25 Å. The spins form alternating (001) layers, 5.4 Å apart.", "This is the lowest state found from ten collinear starts. The list's distances and energies, per Pu, are from rougher runs with fewer k-points, on the structure relaxed from parallel spins. With the two compared states relaxed and with the full k-points, this state lies 44 meV per Pu below parallel spins. The list leaves out further states, from +11.8 up."]}}